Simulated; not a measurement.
{"formula": "Sr3CoRu2O9", "space_group": "P-3m1", "property": "band gap and magnetic moments under pressure", "method": {"name": "r²SCAN+U (U = 2.3 eV on Co), from cells of slightly less and more volume with the shape and atoms relaxed, at 0 K", "program": "dft", "known_error": "In our tests of r²SCAN on nine mostly stiff crystals without moments, the gap's dE/d ln V was on average 1.0 eV from the measured one and its dE/dP 7 meV per GPa, though a soft crystal's error per GPa can be many times that, and those tests say nothing of a magnet's slopes."}, "notes": ["The remaining notes are on the crystal's structure and ground state.", "r²SCAN+U can choose the wrong magnetic order, or give one to a crystal that really has none."], "caution": "The crystal's structure or ground state is in some doubt; see the notes after the results.", "values": {"gap_slope_with_pressure_meV_per_GPa": -14.5, "gap_slope_with_log_volume_eV": 2.32, "least_direct_gap_slope_with_log_volume_eV": 1.3, "log_moment_slope_with_log_volume": 0.21, "hydrostatic_bulk_modulus_GPa": 160}, "structure": {"cell": {"a": 5.566, "c": 6.826}, "sites": [["Sr", "1a", 0, 0, 0], ["Sr", "2d", "1/3", "2/3", 0.3393], ["Co", "1b", 0, 0, 0.5], ["Ru", "2d", "1/3", "2/3", 0.8303], ["O", "3e", 0.5, 0, 0], ["O", "6i", 0.171, 0.829, 0.6729]], "relaxed_in": "r²SCAN+U (U = 2.3 eV on Co)", "starting_structure": "a calculated one from the Alexandria database"}, "ground_state": {"method": "r²SCAN+U", "program": "dft", "energy_above_hull_meV_per_atom": 0, "band_gap_eV": 0.94, "magnetic_order": "antiferromagnetic"}, "notes_on_the_results": {"notes": ["With 2% less and more volume (steps of 0.02 in ln V), and the shape and atoms relaxed, in the same magnetic order, the pressure changes by +3.35 and −3.05 GPa, which is a bulk modulus of 160 GPa. Each 1% of volume changes a by 0.33% and c by 0.33%.", "The r²SCAN+U gap changes by −49 meV when squeezed and by +44 meV when stretched, so dE/d ln V is 2.32 eV and dE/dP is −14.5 meV per GPa.", "The least direct gap changes by −28 meV when squeezed and by +24 meV when stretched, so its dE/d ln V is 1.30 eV and its dE/dP is −8.1 meV per GPa.", "The integral of the spin density's size, which is 0.55 μB per atom, changes by −0.43% when squeezed and by +0.42% when stretched, so d ln m/d ln V is 0.21.", "The remaining notes are on the crystal's structure and ground state.", "The crystal has moments on Ru, which has no U, and in our tests on such compounds the gap in r²SCAN+U was typically a third of HSE06's.", "The ground state leaves out spin–orbit coupling, which is strong on Ru, and can change or remove the moments, and with them the order and any gap."]}, "run_times": {"this_property": ["r²SCAN+U relaxation in a fixed cell, 7 runs (30 atoms, 120 k-points, spin-polarised): from 40 s (1 step) to 8.9 min (4 steps) on 16 vCPUs (Intel Xeon), summing to 19 min.", "r²SCAN+U single point with band energies, 3 runs (30 atoms, 120 k-points, spin-polarised): from 46 s (bands at 50 k-points) to 53 s (bands at 40 k-points) on 16 vCPUs (Intel Xeon), summing to 2.5 min.", "Together these used 5.7 vCPU-hours."]}}